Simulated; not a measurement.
{"formula": "VCu3Au4", "space_group": "Pmma", "property": "Mössbauer parameters", "of": {"nucleus": "197Au"}, "method": {"name": "r²SCAN", "program": "dft", "known_error": "Those of linear gold(I) were 11 to 38% too small, and those of square-planar gold(III) up to 1.9 mm/s off, most of all where the measured one is near zero. These runs use the DFT code's usual PAW data, as the ground state did."}, "notes": ["The hyperfine field rests on the calculated magnetic order, leaves out its orbital and dipolar parts, which can be as large, and isn't given as a value. It has hardly been tested at this nucleus, and may be several times off.", "Spin–orbit coupling is left out, which can move the gradients at and beside Au. In our tests it moved some heavy elements' by next to nothing, and Bi's in Bi₂Se₃ by over half.", "The gradients are those of the magnetic state, whose order, uneven filling of the orbitals or slight distortion can give a site a gradient or an asymmetry that the structure's symmetry forbids.", "A range runs over a site's atoms, which the magnetic state makes differ.", "The line was fitted to shifts from −1.47 to +2.45 mm/s, so one outside that range may be further off.", "The remaining notes are on the crystal's structure and ground state.", "r²SCAN can give a metal moments that are too large, or that the real one lacks, and can choose the wrong order."], "structure": {"cell": {"a": 9.068, "b": 5.664, "c": 4.675}, "sites": [["V", "2a", 0, 0, 0], ["Cu", "2b", 0, 0.5, 0], ["Cu", "2e", 0.25, 0, 0.369], ["Cu", "2f", 0.25, 0.5, 0.373], ["Au", "4h", 0, 0.2536, 0.5], ["Au", "4k", 0.25, 0.2537, 0.8819]], "relaxed_in": "r²SCAN", "starting_structure": "a calculated one from the Alexandria database"}, "values": {"sites": {"Au1": {"isomer_shift_mm_per_s": null, "quadrupole_splitting_mm_per_s": 0.83, "Vzz_1e21_V_per_m2": 7.45, "asymmetry": 0.56, "Vzz_axis": "at 39° to its shortest bond (to Cu)", "contact_hyperfine_field_T": null}, "Au2": {"isomer_shift_mm_per_s": null, "quadrupole_splitting_mm_per_s": {"from": 0.56, "to": 0.61}, "Vzz_1e21_V_per_m2": {"from": 4.88, "to": 5.53}, "asymmetry": {"from": 0.51, "to": 0.76}, "Vzz_axis": "along a", "contact_hyperfine_field_T": null}}}, "ground_state": {"method": "r²SCAN", "program": "dft", "energy_above_hull_meV_per_atom": 39, "magnetic_order": "antiferromagnetic"}, "notes_on_the_results": {"notes": ["The parameters are for atoms at rest. Velocities are for the γ ray of 77.3 keV. The splitting has the sign of eQVzz, for the ground level's tabulated quadrupole moment Q of +547 mb (Stone, IAEA, INDC(NDS)-0833, 2021). A site's number counts its element's sites in the structure's order.", "At Au1 the isomer shift comes out as +2.54 mm/s.", "At Au1 the calculation gives a contact hyperfine field of size 1.7 T.", "At Au2 the isomer shift comes out as +2.56 to +2.59 mm/s.", "At Au2 the calculation gives a contact hyperfine field of size 0.0 to 13.9 T.", "By Löwdin's projections in the DFT code, Au1's d orbitals hold 9.71 electrons, and dxy + dx²−y² − (dxz + dyz)/2 − dz² is +0.01, with z along the axis of Vzz; Au2's d orbitals hold 9.70 electrons, and dxy + dx²−y² − (dxz + dyz)/2 − dz² is +0.04, with z along the axis of Vzz. These counts move charge from anions to cations, so they compare only between sites with like neighbours, and to about 0.03 electron. A positive imbalance makes Vzz more positive, but uneven p orbitals, which aren't counted, often outweigh it.", "The isomer shift is against a source in Pt, from the density at the nucleus by a straight line that is fitted to the measured shifts of 12 sites. It misses those by nearly a fifth of their range, so the shift isn't given as a value."]}, "run_times": {"this_property": ["r²SCAN single point with electric field gradients (32 atoms, 224 k-points, spin-polarised): 4.7 min on 16 vCPUs (Intel Xeon).", "r²SCAN single point with electric field gradients on a coarser k-mesh as a check (32 atoms, 120 k-points, spin-polarised): 3.7 min on 16 vCPUs (Intel Xeon).", "r²SCAN single point (32 atoms, 192 k-points, spin-polarised): 10 min on 16 vCPUs (Intel Xeon).", "Together these used 5.0 vCPU-hours."]}}